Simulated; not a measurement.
{"formula": "Mn2S3", "space_group": "R-3", "property": "relaxed structure and formation energy", "method": {"name": "r²SCAN", "program": "dft", "known_error": "On magnetic metals in our tests, it missed measured formation enthalpies by 0.08 eV per atom and volumes by 2% on average. Its competing phases and elements may have used any of our builds. Put on one zero, their energies agreed within 0.13 meV per atom in nine of ten, but about one magnetic run in fifty ended in another state."}, "notes": ["A learned potential took the relaxation's first steps, and DFT finished it. No distortion of lower symmetry was looked for, except any that an order of spins or orbitals brings, so the crystal may be unstable against one.", "The hull is built from a list of measured and predicted phases of these elements, in the same method. Most of those were relaxed by a learned potential and then loosely by DFT, which in a few left the potential's cell as it was.", "In our tests the cohesive energies of 22 transition metals missed by 0.4 eV per atom on average, and a compound carries its elements' errors in proportion.", "The states at the Fermi level are averaged over about 0.1 eV.", "A label such as Mn1 counts that element's sites, in the structure's order.", "The formation energy is relative to antiferromagnetic δ-Mn (lower in r²SCAN than its usual form) and orthorhombic S₈.", "Without a U, r²SCAN can turn an insulating sulfide or selenide with moments into a metal, as r²SCAN did GaV₄S₈ in our tests, though most such metals had no gap in HSE06 either.", "r²SCAN can give a metal moments that are too large, or that the real one lacks, and can choose the wrong order.", "r²SCAN's large moments on Mn made several metals' volumes over 5% too large in our tests."], "structure": {"cell": {"a": 6.017, "c": 17.621}, "sites": [["Mn", "3a", 0, 0, 0], ["Mn", "3b", 0, 0, 0.5], ["Mn", "6c", 0, 0, 0.1708], ["S", "18f", 0.0167, 0.3432, 0.7573]], "relaxed_in": "r²SCAN", "before_relaxation": {"source": "a calculated one from the Alexandria database", "space_group": "R-3", "cell": {"a": 5.829, "c": 17.079}, "sites": [["Mn", "3a", 0, 0, 0], ["Mn", "3b", 0, 0, 0.5], ["Mn", "6c", 0, 0, 0.1688], ["S", "18f", 0.0009, 0.3367, 0.7558]]}}, "values": {"formation_energy_eV_per_atom": -0.879, "energy_above_hull_meV_per_atom": 39, "cohesive_energy_eV_per_atom": 3.94, "band_gap_eV": 0.0, "states_at_fermi_level_per_eV_per_atom": 0.29, "unenhanced_sommerfeld_coefficient_mJ_per_K2_per_mol_of_atoms": 0.68, "density_g_per_cm3": 3.72, "volume_Å3_per_atom": 18.42, "magnetic_order": "antiferromagnetic", "kind_of_order_is_decided_in_this_method": true, "net_moment_μB_per_formula_unit": 0.0, "dimensions_of_bonding": 3, "is_polar": false, "nearest_neighbours_Å": {"Mn–S": 2.38}, "neighbours": {"Mn1": "6 S at 2.50 Å and 2 Mn at 3.01 Å [MnS₆ octahedron, angles 84 to 96°]", "Mn2": "6 S at 2.47 Å [MnS₆ octahedron, angles 87 to 93°]", "Mn3": "6 S (3 at 2.38 and 3 at 2.39 Å) and 1 Mn at 3.01 Å [MnS₆ octahedron, angles 86 to 94°]", "S": "4 Mn at 2.38 to 2.50 Å"}, "lowest_mixture_of_other_formulas": [{"formula": "MnS2", "space_group": "P-3m1", "share_of_atoms": 0.6, "formation_energy_eV_per_atom": -0.782, "structure_is_by_analogy": true}, {"formula": "MnS", "space_group": "F-43m", "share_of_atoms": 0.4, "formation_energy_eV_per_atom": -1.12, "structure_is_from": "the Materials Project"}], "energy_above_that_mixture_meV_per_atom": 39}, "notes_on_the_results": {"notes": ["Through its 6 S, Mn1 shares faces with 2 Mn, and corners with 12 Mn (Mn–S–Mn 132 to 134°). Through its 6 S, Mn2 shares edges with 6 Mn, and corners with 6 Mn (Mn–S–Mn 132°). Through its 6 S, Mn3 shares a face with 1 Mn, edges with 6 Mn, and corners with 3 Mn (Mn–S–Mn 134°).", "The MnS in the mixture lies 45 meV per atom below its usual form, which is in space group Fm-3m (COD 9008675).", "Another structure of this formula, one built by analogy in space group P-31c, lies 2 meV per atom above the crystal, which counts as a tie, and has nearly the same volume.", "The relaxed crystal is itself among the listed phases, one built by analogy with a form of Cr₂S₃.", "In its magnetic order, a distortion strains the crystal by up to 1.2% and shifts atoms by up to 0.04 Å, which is averaged out in the structure that is given. Before that averaging, Mn2 has 6 S (2 at 2.45, 2 at 2.46 and 2 at 2.51 Å); Mn3 has 6 S at 2.36 to 2.41 Å; Mn1 has 6 S (2 at 2.47, 2 at 2.51 and 2 at 2.52 Å).", "It has no gap, as the valence and conduction bands overlap, by at least 0.31 eV."]}, "run_times": {"relaxation_and_ground_state": ["The learned potential PET-OMat, first guess at the structure, which DFT may not use (10 atoms): 10 s on 4 vCPUs (AMD EPYC).", "r²SCAN single point (10 atoms, 4×4×4 k-mesh, spin-polarised): 9 s on 4 vCPUs (AMD EPYC).", "r²SCAN single point, 17 runs (spin-polarised): from 3 s (10 atoms, 245 k-points, light settings) to 48 s (40 atoms, 128 k-points, light settings) on 16 vCPUs (AMD EPYC), summing to 3.9 min.", "r²SCAN relaxation, 5 runs (spin-polarised): from 14 s (10 atoms, 6×6×6 k-mesh, 7 steps) to 34 s (20 atoms, 96 k-points, 8 steps) on 16 vCPUs (AMD EPYC), summing to 1.9 min.", "r²SCAN single point with band energies, 3 runs (20 atoms, 224 k-points, spin-polarised): from 30 s (bands at 15 k-points) to 1.7 min (bands at 314 k-points) on 16 vCPUs (AMD EPYC), summing to 2.7 min.", "Together these used 2.3 vCPU-hours."]}}